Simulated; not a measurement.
{"formula": "Ca3TeSe2", "space_group": "P-3m1", "property": "lattice thermal conductivity", "of": {"temperature_K": 300}, "method": {"name": "the phonons' Boltzmann equation with three-phonon, four-phonon and isotope scattering, and wave-like tunnelling between branches, on forces from r²SCAN+rVV10", "program": "The DFT code, phono3py 4.13 and FourPhonon 1.3, with our own scripts for the force constants", "known_error": "In our test of r²SCAN near 300 K on 44 crystals that are bonded in three dimensions, it lay typically 13% above single crystals' measured values and 50% above polycrystals', and one in ten was off by a factor of 2."}, "notes": ["Te and Se are ordered here on sites with like surroundings, over which a real sample may mix them at random. The conductivity is the ordered model's. Scattering by disorder is left out, so the disordered alloy's may be several times lower, above all where it mixes unlike masses.", "The conductivity is a mean over directions, for the perfect lattice as it is at 0 K, whether or not that survives to this temperature.", "The force constants were fitted to the forces in 124 randomly displaced supercells, with Born charges found by perturbation theory with r²SCAN.", "The strongest bonds set the cubic forces' share, which says little of a loosely held atom.", "The carriers' medians are weighted by the heat that each mode carries, and that of the free path needn't be the product of the other two. These medians follow whichever modes still carry the heat, so more scattering can raise them.", "Branches are counted from the lowest at each wavevector.", "The phonons' mesh has 2,023 wavevectors, and a listed mode's share of the heat is that of all its equivalent wavevectors together. The modes nearest Γ also stand for the longer waves that the mesh misses, so their shares, and those of the lowest frequencies, depend on the mesh.", "Tunnelling between branches is in the conductivity, and is left out of the shares of the heat and of the medians.", "The grains' walls are taken to scatter every phonon. The values by axis within one grain include tunnelling.", "An element's sites are numbered in the order in which the structure lists them.", "Wavevectors q are in the reciprocal axes of the conventional cell.", "The values leave out spin–orbit coupling.", "The remaining notes are on the crystal's structure and ground state.", "The gap in r²SCAN+rVV10 is typically 20 to 30% too narrow, by our tests.", "With spin–orbit coupling a gap in r²SCAN+rVV10 is usually too narrow, so it needn't be nearer the real one than the gap without."], "values": {"conductivity_W_per_m_K": 7.3, "conductivity_by_axis_W_per_m_K": {"a": 7.3, "b": 7.3, "c": 7.4}, "isotopically_pure_conductivity_W_per_m_K": 7.7, "conductivity_in_100_nm_grains_W_per_m_K": 4.6, "conductivity_by_axis_within_one_100_nm_grain_W_per_m_K": {"a": 4.8, "b": 4.8, "c": 4.2}, "frequency_below_which_heat_is_carried_in_100_nm_grains_cm-1": {"50%": 81, "90%": 161}, "percent_of_heat_by_the_lowest_three_branches_in_100_nm_grains": 51, "lattice_thermal_diffusivity_mm2_per_s": 5.1, "isochoric_heat_capacity_MJ_per_m3_K": 1.43, "heat_carriers": {"median_free_path_nm": 33, "median_speed_km_per_s": 2.2, "median_lifetime_ps": 14, "percent_of_heat_capacity_that_carries_half_the_heat": 2.6}, "frequency_below_which_heat_is_carried_cm-1": {"50%": 60, "90%": 127}, "percent_of_heat_by_frequency_cm-1": {"0 to 20": 10, "20 to 40": 20, "40 to 60": 19, "60 to 80": 15, "80 to 100": 13, "100 to 120": 10, "120 to 140": 5, "140 to 160": 1, "160 to 180": 2, "over 180": 4}, "percent_of_heat_by_branch": {"1": 30, "2": 19, "3": 17, "4": 7, "5": 8, "6": 5, "7 to 18": 14}, "modes_that_carry_the_most_heat": [{"branch": 2, "at": "q = (1/17, 0, 1/7)", "equivalent_wavevectors": 6, "frequency_cm-1": 18, "speed_km_per_s": 2.5, "lifetime_ps": 400, "percent_of_heat": 3.9}, {"branch": 1, "at": "q = (1/17, 0, 1/7)", "equivalent_wavevectors": 6, "frequency_cm-1": 17, "speed_km_per_s": 2.5, "lifetime_ps": 350, "percent_of_heat": 3.4}, {"branch": 1, "at": "q = (1/17, 1/17, 0)", "equivalent_wavevectors": 6, "frequency_cm-1": 23, "speed_km_per_s": 2.5, "lifetime_ps": 320, "percent_of_heat": 2.8}, {"branch": 3, "at": "q = (0, 0, 1/7)", "equivalent_wavevectors": 2, "frequency_cm-1": 21, "speed_km_per_s": 4.5, "lifetime_ps": 190, "percent_of_heat": 2.3}, {"branch": 1, "at": "q = (2/17, 1/17, 1/7)", "equivalent_wavevectors": 12, "frequency_cm-1": 36, "speed_km_per_s": 2.2, "lifetime_ps": 140, "percent_of_heat": 1.6}, {"branch": 3, "at": "q = (0, 1/17, 1/7)", "equivalent_wavevectors": 6, "frequency_cm-1": 32, "speed_km_per_s": 4.6, "lifetime_ps": 43, "percent_of_heat": 1.4}, {"branch": 3, "at": "q = (1/17, 0, 0)", "equivalent_wavevectors": 6, "frequency_cm-1": 25, "speed_km_per_s": 4.8, "lifetime_ps": 31, "percent_of_heat": 1.4}, {"branch": 1, "at": "q = (1/17, 1/17, 2/7)", "equivalent_wavevectors": 12, "frequency_cm-1": 32, "speed_km_per_s": 2.4, "lifetime_ps": 96, "percent_of_heat": 1.3}], "heat_capacity_weighted_anharmonic_linewidth_percent_of_frequency": 0.99, "cubic_forces_at_classical_thermal_displacements_percent_of_harmonic": 19, "four_phonon_percent_of_heat_carrying_phonons_scattering": 9, "tunnelling_percent_of_conductivity": 2}, "structure": {"cell": {"a": 4.276, "c": 10.509}, "sites": [["Ca", "1a", 0, 0, 0], ["Ca", "2d", "1/3", "2/3", 0.3185], ["Te", "1b", 0, 0, 0.5], ["Se", "2d", "1/3", "2/3", 0.8405]], "relaxed_in": "r²SCAN+rVV10", "starting_structure": "a calculated one from the Open Quantum Materials Database"}, "ground_state": {"method": "r²SCAN+rVV10", "program": "dft", "energy_above_hull_meV_per_atom": 18, "magnetic_order": "none"}, "notes_on_the_results": {"notes": ["The conductivity would be 13% higher without four-phonon scattering, and 1% lower in the relaxation-time approximation.", "Our own correction for the longest sound waves, which phono3py's mesh samples poorly, gives 7% of the conductivity.", "By the fitted force constants, the lowest optical mode at Γ is 85 cm⁻¹, moving the atoms mostly perpendicular to c, with 53% of its kinetic energy on Te, 31% on Se and 17% on Ca (15% on Ca1); and the lowest mode of the waves that double the cell, at A, is 46 cm⁻¹, moving the atoms mostly perpendicular to c, with 61% of its kinetic energy on Te, 24% on Ca (24% on Ca2) and 15% on Se. A mode can be low because its atoms are heavy, so these shares needn't show which atom is held most loosely.", "A separate calculation of its harmonic spectrum, by frozen waves, found no imaginary mode at its own wavevectors."]}, "run_times": {"this_property": ["Drawing of randomly displaced supercells: 1 s on 4 vCPUs (AMD EPYC).", "r²SCAN+rVV10 single point, 94 runs: from 7 s (24 atoms, 12 k-points) to 27 s (30 atoms, 36 k-points) on 16 vCPUs, summing to 17 min.", "r²SCAN+rVV10 single point, 34 runs: from 12 s to 22 s (both of those: 18 atoms, 16 k-points) on 4 vCPUs (AMD EPYC), summing to 10 min.", "r²SCAN DFPT permittivity and Born charges with their ground state (6 atoms, 144 k-points, further k-points of its own for the field's response): 19 s on 16 vCPUs (AMD EPYC).", "phono3py and FourPhonon, phonon Boltzmann transport with three-phonon scattering and randomly sampled four-phonon processes, after a fit of force constants to given forces (6 atoms, 2,023 three-phonon q-points): 4.4 min on 16 vCPUs (AMD EPYC).", "Together these used 6.4 vCPU-hours."]}}